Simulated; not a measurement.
{"formula": "CoRh6Pd", "space_group": "C2/m", "property": "magnetic ground state among collinear orders", "method": {"name": "r²SCAN", "program": "dft", "known_error": "On metals of V to Ni other than oxides and halides in our tests, it told rightly whether a magnet has a net moment or is an antiferromagnet in 82 of 96, made strong magnets' net moments 14% too large on average, and gave moments to 13 of 22 that have no magnetic order. Its competing phases and elements may have used any of our builds. Put on one zero, their energies agreed within 0.13 meV per atom in nine of ten, but about one magnetic run in fifty ended in another state."}, "notes": ["The moments are spins alone, and a site's is that within a sphere whose radius is about 0.4 of its atom's shortest bond.", "A label such as Rh1 counts that element's sites, in the structure's order.", "r²SCAN puts the magnetic metals Cr, Fe and Co too low in energy beside many of their compounds, so one that has been made can seem unstable, most of all where that element is among its competing phases.", "Plain r²SCAN's moments in the antiferromagnetic metals that we tested were about right where the measured ones are large, but 1 to 2 μB too high where those are about 2 μB or less. Plain r²SCAN also gives moments, small or large, to many metals that have no magnetic order."], "caution": "Some of these results are doubtful; see the notes after them.", "values": {"magnetic_order": "antiferromagnetic", "kind_of_order_is_decided_in_this_method": false, "net_moment_μB_per_formula_unit": 0.0, "site_moments_μB": {"Co": [2.27, -2.27], "Rh1": [0.22, -0.22], "Rh2": [0.38, -0.38], "Rh3": [0.32, -0.32]}, "list_of_orders": [{"order": "parallel spins", "energy_meV_per_magnetic_atom": 0}, {"order": "the ground state's order (spins opposed in none of the Co–Co pairs at 3.80 Å, none at 4.64 Å, all at 7.08 Å and none at 7.10 Å)", "energy_meV_per_magnetic_atom": 1.6}, {"order": "spins opposed in none of the Co–Co pairs at 3.80 Å, half at 4.64 Å, none at 7.08 Å and half at 7.10 Å", "energy_meV_per_magnetic_atom": 21}, {"order": "spins opposed in half of the Co–Co pairs at 3.80 Å, 1/4 at 4.64 Å, 1/4 at 7.08 Å and 3/4 at 7.10 Å", "energy_meV_per_magnetic_atom": 42}, {"order": "spins opposed in all of the Co–Co pairs at 3.80 Å, half at 4.64 Å, half at 7.08 Å and half at 7.10 Å", "energy_meV_per_magnetic_atom": 96}]}, "structure": {"cell": {"a": 8.473, "b": 3.794, "c": 7.575, "beta": 116.56}, "sites": [["Co", "2a", 0, 0, 0], ["Rh", "4i", 0.2465, 0, 0.3672], ["Rh", "4i", 0.2517, 0, 0.8808], ["Rh", "4i", 0.4976, 0, 0.7576], ["Pd", "2c", 0, 0, 0.5]], "relaxed_in": "r²SCAN", "starting_structure": "a calculated one from the Alexandria database"}, "ground_state": {"method": "r²SCAN", "program": "dft", "energy_above_hull_meV_per_atom": 53}, "notes_on_the_results": {"notes": ["By their coarse meshes of k-points, the list's energies can be several meV off.", "The magnetic order is undecided, since the lowest states are too close to rank with confidence. One of them has a net moment of 4.2 μB per formula unit, and the values are for another. Spins are parallel out to 4.64 Å, and opposed in half of the Co–Co pairs at 7.09 Å and in half at 7.58 Å. The spins form alternating (001) layers, 6.8 Å apart.", "This is the lowest state found from ten collinear starts. The list's distances and energies, per Co, are from rougher runs with fewer k-points, on the structure relaxed from parallel spins. With the two compared states relaxed and with the full k-points, this state lies 0.4 meV per Co below parallel spins. The list leaves out further states, from +66 up."]}}